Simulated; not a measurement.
{"formula": "Co3InSnS2", "space_group": "R-3m", "property": "effective masses", "method": {"name": "r²SCAN without spin–orbit coupling or phonons, as the bare bands' conductivity masses, averaged over each edge's carriers at 300 K", "program": "The DFT code and BoltzTraP2 26.3.1", "known_error": "We have no test on the edges of a gap that may lie between d levels, whose masses depend strongly on the functional."}, "notes": ["A carrier's mass is the harmonic mean over directions.", "The distance to the next band is the least at one k-point, among the states within 0.1 eV of the edge.", "Spin–orbit coupling on its heavy atoms can change the masses markedly.", "Coordinates of k are in the reciprocal axes of the conventional cell.", "The remaining notes are on the crystal's structure and ground state.", "r²SCAN puts the magnetic metals Cr, Fe and Co too low in energy beside many of their compounds, so this crystal's energy above the hull may be too high."], "caution": "Some of these results are doubtful; see the notes after them.", "structure": {"cell": {"a": 5.252, "c": 13.527}, "sites": [["Co", "9d", 0.5, 0, 0.5], ["In", "3a", 0, 0, 0], ["Sn", "3b", 0, 0, 0.5], ["S", "6c", 0, 0, 0.279]], "relaxed_in": "r²SCAN", "starting_structure": "a calculated one from the Materials Project"}, "values": {"electron_mass_mₑ": 2.2, "electron_masses_by_direction_mₑ": {"in the ab plane": 3.4, "along c": 1.2}, "electron_density_of_states_mass_mₑ": 8.8, "effective_density_of_conduction_states_at_300_K_per_cm3": 6.5e+20, "conduction_bottom_at": "zone-boundary point k = (0, 0.5, 1)", "distance_to_the_next_conduction_band_eV": 0.21, "hole_mass_mₑ": 1.0, "hole_masses_by_direction_mₑ": {"in the ab plane": 1.4, "along c": 0.63}, "hole_density_of_states_mass_mₑ": 2.3, "effective_density_of_valence_states_at_300_K_per_cm3": 8.7e+19, "valence_top_at": "zone-boundary point k = (0.5, 0, 0.5)", "distance_to_the_next_valence_band_eV": 0.51}, "ground_state": {"method": "r²SCAN", "program": "dft", "energy_above_hull_meV_per_atom": 34, "magnetic_order": "none"}, "notes_on_the_results": {"notes": ["The gap of these bands, 0.25 eV, is well under HSE06's with spin–orbit coupling, 0.62, but HSE06 can overstate the gaps of such compounds, so either may be the nearer.", "The remaining notes are on the crystal's structure and ground state.", "In r²SCAN, a gap as narrow as this crystal's is often half the real one, or less."]}, "run_times": {"this_property": ["r²SCAN single point with band energies, 4 runs (7 atoms, 6×6×6 k-mesh): from 3 s (bands at 1 k-point) to 12 s (bands at 290 k-points) on 4 vCPUs (AMD EPYC), summing to 30 s.", "r²SCAN single point with band energies, 2 runs (7 atoms, 6×6×6 k-mesh, bands at 320 k-points): 6 to 11 s each on 16 vCPUs (AMD EPYC).", "BoltzTraP2, band interpolation and Boltzmann transport (7 atoms, 5 bands, 582 irreducible k-points): 7 s on 4 vCPUs (AMD EPYC).", "Together these used 7.0 vCPU-minutes."]}}